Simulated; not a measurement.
{"formula": "BaSrZn2O2Se2", "space_group": "P3m1", "property": "point defect", "of": {"defect": "N on O's site", "site": ["O", "1c", "2/3", "1/3", 0.9285]}, "method": {"name": "HSE06 supercell at one k-point, with the atoms held where r²SCAN left them after a search in PBEsol, and corrected for its size", "program": "VASP 6.6.1, with our DFT code for the band gap and the permittivities, and pydefect 0.10.1 for the correction"}, "notes": ["Charges from +1 to −1 were calculated, in a supercell of 56 atoms whose images lie 10.8 Å apart. There, at one mean-value k-point, away from Γ, VASP relaxed twelve defect structures with PBEsol, and then, with r²SCAN, the best at each charge that the defect held. A relaxation stops, often at its first step in the second functional, once it is predicted to gain under 4 meV more in the first or 8 meV in the second, and that gain is counted. One that runs out of steps may have up to 50 meV left. The size correction (after Kumagai and Oba) uses a static permittivity of 9.0 to 11.9 by axis. Of two sites it is on the one that is lowest at a charge of −1, by 0.10 eV in PBEsol. Its other charges were started only there, and on another site its levels may differ.", "Each charge's spin was chosen at a k-point that splits degenerate levels, and in PBEsol unless another came close there, so a higher one may be the true one. Only the nearest neighbours are listed, so longer bonds may be left out.", "The remaining notes are on the crystal's structure and ground state.", "The gap in r²SCAN is typically 20 to 30% too narrow, by our tests."], "caution": "Some of these results are doubtful; see the notes after them.", "values": {"host_band_gap_eV": 3.14, "stable_charges": [1, 0, -1], "transition_levels": [{"charges": "+1/0", "above_valence_band_eV": 0.56, "below_conduction_band_eV": 2.57}, {"charges": "0/-1", "above_valence_band_eV": 1.91, "below_conduction_band_eV": 1.22}]}, "structure": {"cell": {"a": 4.091, "c": 12.048}, "sites": [["Ba", "1a", 0, 0, 0], ["Sr", "1b", "1/3", "2/3", 0.4996], ["Zn", "1c", "2/3", "1/3", 0.2891], ["Zn", "1c", "2/3", "1/3", 0.7716], ["O", "1c", "2/3", "1/3", 0.4456], ["O", "1c", "2/3", "1/3", 0.9285], ["Se", "1a", 0, 0, 0.6974], ["Se", "1b", "1/3", "2/3", 0.2145]], "relaxed_in": "r²SCAN", "starting_structure": "a calculated one from the Open Quantum Materials Database"}, "ground_state": {"method": "r²SCAN", "program": "our DFT code", "energy_above_hull_meV_per_atom": 24, "magnetic_order": "none"}, "notes_on_the_results": {"notes": ["VASP then ran HSE06 on three of the defect's structures and on the perfect cell, with the atoms held. Those are the states that were stable in r²SCAN or might become so, and the hybrid hasn't tested any other charge. The valence-band top is the perfect cell's highest level, moved by r²SCAN's step from its k-point to the true top, and the gap of 3.1 eV is HSE06's by our DFT code.", "As the Fermi level rises through the gap, the defect's charge goes from +1 to 0, then −1. (+1/0) lies 0.56 eV above the valence-band top and 2.57 eV below the conduction-band bottom. (0/−1) lies 1.91 eV above the valence-band top and 1.22 eV below the conduction-band bottom.", "Counting from the valence-band top, the study from r²SCAN's energies, in the same gap, has (+1/0) at 0.56 eV; (0/−1) at 1.83 eV.", "At a charge of −1, it has 1 Zn at 1.86 Å and 3 Ba at 2.50 Å, where O had 1 Zn at 1.89 Å and 3 Ba at 2.51 Å. At a charge of 0, with one unpaired electron and 83% of the atoms' spin on one N, it has 1 Zn at 1.90 Å and 3 Ba at 2.53 to 2.66 Å, where O had 1 Zn at 1.89 Å and 3 Ba at 2.51 Å. At a charge of +1, with two unpaired electrons and 82% of the atoms' spin on one N, it has 1 Zn at 1.92 Å and 3 Ba at 2.73 Å, where O had 1 Zn at 1.89 Å and 3 Ba at 2.51 Å.", "HSE06 often makes so wide a gap too narrow, by a few tenths of an eV or, in the widest, by over 2 eV, so levels may lie further from one edge or both than is given, and one just inside the true gap may be missed."], "on_the_method": {"known_error": "Only two deep acceptors' levels were checked, which were 0.06 and 0.13 eV deeper than measured."}}, "run_times": {"this_property": ["Our DFT code, r²SCAN single point (8 atoms, 72 k-points): 9 s on 4 vCPUs (AMD EPYC).", "Our DFT code, HSE06 single point (8 atoms, 72 k-points): 26 s on 16 vCPUs (AMD EPYC).", "Our DFT code, r²SCAN single point with band energies (8 atoms, 144 k-points, bands at 4 k-points): 9 s on 4 vCPUs (AMD EPYC).", "Our DFT code, r²SCAN DFPT Γ-point phonons, permittivity and Born charges with their ground state (8 atoms, 144 k-points, further k-points of its own for the field's response): 45 s on 16 vCPUs (AMD EPYC).", "pydefect, finite-size charge corrections, 13 runs: 2 to 3 s each on 4 vCPUs (AMD EPYC), summing to 37 s.", "Its runs, timed or not, include those on the perfect crystal, and the semilocal search for the defect's structures."]}}